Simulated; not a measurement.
{"formula": "TaRhPt2", "space_group": "I4/mmm", "property": "orbital make-up of the electronic states", "method": {"name": "r²SCAN, with Löwdin's projections of the states", "program": "our DFT code", "known_error": "In our tests on 61 crystals, our DFT code and VASP agreed within 0.05 eV on a centre and 1 point on a share nine times in ten, but another choice of orbitals often changes a share by 10 to 60% of itself, and typically moves a centre by 0.1 eV, or by 0.3 for an early metal's d and 0.7 for a metal's p."}, "notes": ["Our DFT code projects the states on free atoms' orbitals, made orthogonal by Löwdin's method, and our own script averages over energy, so counts and shares are approximate.", "A shell's centre is the mean energy of the middle 80% of its filled states, over all its element's atoms, and its marks are the means around their 10% and 90% points. Its count includes its share of the bonds, so a formally empty shell has one too.", "Energies are from the Fermi level, and states are counted down to −12 eV, or −17 for Ta 5d. A shell may have gaps between its marks, so its centre is a mean and needn't be a level. Weight in a distant band can pull a mark far out, and the centre too.", "Densities of states are of both spins, and are converged to about 5%, except beside narrow peaks and in dips. Those at the Fermi level are averaged over about 0.1 eV, so beside a steep edge they take in its tail.", "The rest of the states lies in shells that aren't named, such as most elements' outer s, or in no orbital, as between the atoms. Most metals' empty p shells aren't projected on, so their neighbours' counts and shares take in part of that weight.", "These states are calculated without spin–orbit coupling, which would split Pt 5d and Ta 5d."], "structure": {"cell": {"a": 3.884, "c": 8.055}, "sites": [["Ta", "2a", 0, 0, 0], ["Rh", "2b", 0, 0, 0.5], ["Pt", "4d", 0, 0.5, 0.25]], "relaxed_in": "r²SCAN", "starting_structure": "a calculated one from the Alexandria database"}, "values": {"filled_shells": {"Ta 5d": {"electrons_per_atom": 3.8, "centre_eV": -3.58, "lower_mark_eV": -6.3, "upper_mark_eV": -1.0}, "Rh 4d": {"electrons_per_atom": 8.3, "centre_eV": -2.72, "lower_mark_eV": -5.7, "upper_mark_eV": -0.5}, "Pt 5d": {"electrons_per_atom": 8.8, "centre_eV": -4.01, "lower_mark_eV": -6.2, "upper_mark_eV": -1.4}}, "states_at_the_fermi_level_per_eV_per_atom": 0.56, "mean_states_per_eV_per_atom_in_ranges_from_the_fermi_level": {"−1.5 to 0 eV": 0.86, "−0.3 to 0 eV": 0.92, "0 to 0.3 eV": 0.56, "0 to 1.5 eV": 0.51}, "shares_at_the_fermi_level_percent": {"Pt 5d": 37, "Rh 4d": 37, "Ta 5d": 13, "the rest": 13}, "states_at_the_fermi_level_per_eV_per_atom_of_its_element": {"Ta 5d": 0.29, "Rh 4d": 0.82, "Pt 5d": 0.41}}, "ground_state": {"method": "r²SCAN", "program": "our DFT code", "energy_above_hull_meV_per_atom": 38, "magnetic_order": "none"}, "notes_on_the_results": {"notes": ["Within 1.5 eV of the Fermi level the density of states, per eV and atom and averaged over about 0.1 eV, is highest (1.25) at the lower end of that range. Within 1.5 eV of the Fermi level it is lowest (0.38) at +0.50 eV.", "The remaining notes are on the crystal's structure and ground state.", "The crystal lies 38 meV per atom above another structure of this formula, one from our own calculations in space group Cmcm."]}, "run_times": {"this_property": ["Our DFT code, r²SCAN single point with density of states (4 atoms, 10×10×10 k-mesh, 19×19×19 k-mesh for the density of states): 53 s on 4 vCPUs (Intel Xeon)."]}}